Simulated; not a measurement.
{"formula": "HfZrFeCu", "space_group": "F-43m", "property": "magnetic moments under pressure", "method": {"name": "r²SCAN, from cells of slightly less and more volume with the shape and atoms relaxed, at 0 K", "program": "dft", "known_error": "In our tests of r²SCAN on three strongly magnetic metals, the net moment's fall with pressure was within 12% of the measured one in two of them, but three times too small in YFe₂, and in 29 crystals whose d ln m/d ln V was 1 or more, another meta-GGA found no magnetic order in half, and typically differed by a factor of two in the rest."}, "notes": ["The values leave out spin–orbit coupling.", "The remaining notes are on the crystal's structure and ground state.", "r²SCAN puts the magnetic metals Cr, Fe and Co too low in energy beside many of their compounds, so one that has been made can seem unstable, most of all where that element is among its competing phases.", "r²SCAN can give a metal moments that are too large, or that the real one lacks, and can choose the wrong order."], "structure": {"cell": {"a": 6.426}, "sites": [["Hf", "4a", 0, 0, 0], ["Zr", "4b", 0.5, 0.5, 0.5], ["Fe", "4c", 0.25, 0.25, 0.25], ["Cu", "4d", 0.75, 0.75, 0.75]], "relaxed_in": "r²SCAN", "starting_structure": "a calculated one from the Alexandria database"}, "values": {"log_moment_slope_with_log_volume": 2.42, "hydrostatic_bulk_modulus_GPa": 132}, "ground_state": {"method": "r²SCAN", "program": "dft", "energy_above_hull_meV_per_atom": 97, "magnetic_order": "ferrimagnetic"}, "notes_on_the_results": {"notes": ["With 2% less and more volume (steps of 0.02 in ln V), and the shape and atoms relaxed, in the same magnetic order, the pressure changes by +2.75 and −2.53 GPa, which is a bulk modulus of 132 GPa.", "The integral of the spin density's size, which is 0.76 μB per atom, changes by −4.88% when squeezed and by +4.82% when stretched, so d ln m/d ln V is 2.42. The net moment changes by −0.012 and +0.014 μB per formula unit."]}, "run_times": {"this_property": ["r²SCAN relaxation in a fixed cell, 3 runs (4 atoms, 15×15×15 k-mesh, spin-polarised, 1 step): 12 to 19 s each on 16 vCPUs (Intel Xeon), summing to 43 s."]}}